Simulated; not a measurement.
{"material": "amorphous In₃₈Ga₃₂Zn₃₀ oxide", "family": "amorphous oxide semiconductors", "design": {"base": "In", "second": "Ga", "second_percent": 32, "third": "Zn", "third_percent": 30, "fourth": null, "fourth_percent": 0}, "nominal_atomic_percent": {"Ga": 13.62, "In": 16.17, "O": 57.45, "Zn": 12.77}, "method": "One cell of this glass, which learned potentials quenched from the melt and DFT then relaxed. One cell's values scatter about the glass's. Springs kept the hot anions from pairing. So fast a quench leaves more disorder than a real glass has, and the composition may really crystallise or unmix. VASP then calculated the cells in r²SCAN+rVV10 at one k-point, without spin. A cell counts as relaxed if no force is over 0.15 eV/Å. A learned potential proposes how the ions follow a strain or a field, and directions in which it slides are pinned. That can leave one cell's modulus a fifth too high. The moduli are Voigt's averages, an upper bound. Neighbours are counted within 1.32 times the cation's usual distance to its three nearest anions, and their means are over the cations. The mean bond length averages each kind of bond's median. The formation energy is from the elements' crystals and molecules, whose runs had their own cutoff and k-meshes, with no correction. The electrons' responses are plain r²SCAN's. The spectrum is of independent electrons on a finer mesh, with the empty bands raised by HSE06's shift. Tauc's line is fitted where α is 30,000 to 200,000 per cm, and no gap is given where it ends well below the cells' lowest transitions. The index is at 633 nm, from ε∞ in a finite field, with that spectrum's dispersion.", "check_against_measurements": {"summary": "Against measurements on dense films and bulk glasses of oxides and oxynitrides, this method's mean error, and its root-mean-square error in a change, were: density 1% low and 5% (45 cases); Young's modulus 18% low and 21% (29 cases); index 1% high and 3% (34 cases); dielectric constant κ 3% low and 37% (76 cases); Tauc gap 13% low and 23% (31 cases, and 1 with no value). Over amorphous materials of all sorts, they were 1% high and 2% for 50 bond lengths, and 1% high and 13% for 53 coordination numbers. No formation energy or thermal conductivity was compared.", "properties": {"density": {"bar": "met", "least_change_taken_as_resolved": "12%"}, "Young's modulus": {"bar": "missed, with an error in a change of 21% (23% among films), against a bar of 11% and 64% for predicting no change", "least_change_taken_as_resolved": "26%"}, "refractive index": {"bar": "missed, with an error in a change of 4.1% among films, against a bar of 3.5% and 19% for predicting no change", "least_change_taken_as_resolved": "7%"}, "dielectric constant κ": {"bar": "missed, with an error in a change of 37% (45% among films), against a bar of 15% and 90% for predicting no change", "least_change_taken_as_resolved": "57%"}, "mean bond length": {"bar": "missed, with an error in a change of 2.7% among films, against a bar of 2% and 22% for predicting no change", "least_change_taken_as_resolved": "4%"}, "mean coordination number": {"bar": "missed, with an error in a change of 13% (15% among films), against a bar of 10% and 69% for predicting no change", "least_change_taken_as_resolved": "17%"}}}, "atoms_in_the_cell": {"Ga": 14, "In": 16, "O": 57, "Zn": 12}, "density_g_per_cm3": 6.166, "youngs_modulus_gpa": 118.559, "mean_coordination": 4.905, "mean_bond_length_angstrom": 2.033, "formation_energy_ev_per_atom": -1.816, "bulk_modulus_gpa": 110.97, "shear_modulus_gpa": 44.843, "failures": [], "structure_from_the_learned_potential": {"cubic_cell_side_angstrom": 10.71, "positions_angstrom": {"Ga": [[0.587, 8.818, 4.093], [1.011, 0.032, 8.791], [2.354, 9.358, 6.279], [8.341, 6.534, 0.712], [3.925, 5.214, 1.552], [1.483, 3.005, 2.33], [4.407, 6.538, 3.928], [8.933, 6.352, 6.147], [4.687, 4.356, 9.171], [2.212, 0.036, 2.418], [9.899, 1.639, 7.175], [1.814, 1.625, 4.976], [6.942, 1.87, 8.595], [7.001, 1.622, 5.348]], "In": [[0.209, 7.919, 1.077], [8.676, 9.29, 6.261], [9.536, 3.433, 4.733], [3.88, 6.51, 6.77], [4.452, 0.363, 10.589], [8.9, 4.505, 9.152], [5.744, 9.572, 7.674], [5.158, 9.869, 4.604], [2.002, 2.37, 10.244], [9.41, 1.488, 0.362], [1.564, 3.786, 7.379], [3.62, 7.465, 9.885], [8.295, 7.902, 3.279], [8.946, 9.591, 9.453], [1.115, 5.871, 4.331], [0.619, 7.263, 8.253]], "O": [[2.421, 4.11, 1.019], [6.528, 9.222, 3.023], [7.985, 5.766, 2.429], [10.099, 5.791, 0.633], [5.425, 0.631, 8.699], [2.913, 5.671, 3.221], [5.823, 1.184, 3.984], [2.806, 0.66, 9.234], [0.369, 2.692, 0.769], [6.823, 10.346, 5.976], [10.164, 7.962, 9.773], [8.64, 2.69, 8.076], [4.023, 10.186, 6.453], [0.157, 4.065, 3.188], [1.96, 7.025, 0.365], [5.276, 3.91, 2.045], [0.921, 1.316, 3.218], [5.224, 5.167, 7.626], [0.974, 9.434, 2.35], [9.842, 10.542, 7.594], [9.997, 7.693, 6.784], [10.679, 10.62, 10.336], [9.553, 9.504, 4.32], [1.667, 9.205, 7.987], [2.914, 2.688, 3.632], [1.741, 7.908, 5.24], [7.535, 5.937, 9.95], [6.205, 2.35, 6.849], [5.207, 5.046, 4.811], [6.045, 3.19, 9.577], [7.474, 3.57, 4.667], [3.766, 9.941, 3.016], [2.925, 1.258, 1.216], [2.425, 5.091, 5.918], [0.675, 1.917, 8.424], [4.554, 7.794, 5.222], [7.588, 8.65, 8.132], [3.099, 3.465, 8.845], [5.757, 1.299, 1.194], [7.89, 0.669, 9.819], [8.694, 8.275, 1.238], [10.594, 7.23, 3.249], [3.028, 2.349, 6.244], [8.898, 1.427, 5.381], [4.448, 5.608, 10.492], [5.046, 6.737, 2.231], [8.666, 1.1, 2.263], [4.544, 9.054, 0.123], [1.457, 10.521, 5.179], [0.276, 4.947, 8.756], [2.52, 6.541, 8.322], [8.449, 3.437, 0.394], [4.995, 7.745, 8.225], [10.206, 5.205, 5.556], [7.916, 5.417, 7.349], [7.793, 7.447, 5.215], [0.403, 2.582, 5.918]], "Zn": [[4.57, 2.084, 2.643], [1.169, 5.289, 10.613], [3.707, 3.83, 5.012], [6.578, 4.717, 3.31], [9.815, 0.591, 3.664], [3.922, 1.326, 7.569], [6.538, 3.117, 0.726], [9.538, 4.342, 1.772], [6.502, 4.3, 6.388], [6.742, 6.745, 8.382], [4.959, 8.65, 1.925], [6.948, 0.319, 2.394]]}}, "structure_relaxed_by_dft": {"cubic_cell_side_angstrom": 10.669, "positions_angstrom": {"Ga": [[0.587, 8.783, 4.105], [0.981, 10.657, 8.783], [2.366, 9.304, 6.276], [8.286, 6.507, 0.713], [3.911, 5.212, 1.522], [1.491, 2.988, 2.315], [4.378, 6.527, 3.894], [8.891, 6.323, 6.118], [4.672, 4.352, 9.124], [2.209, 0.03, 2.409], [9.869, 1.616, 7.158], [1.811, 1.606, 4.961], [6.915, 1.868, 8.558], [6.976, 1.622, 5.325]], "In": [[0.201, 7.896, 1.067], [8.634, 9.26, 6.263], [9.507, 3.411, 4.721], [3.844, 6.486, 6.715], [4.438, 0.365, 10.56], [8.837, 4.493, 9.111], [5.712, 9.554, 7.657], [5.142, 9.84, 4.584], [1.982, 2.359, 10.194], [9.368, 1.488, 0.351], [1.553, 3.787, 7.35], [3.564, 7.472, 9.81], [8.269, 7.877, 3.271], [8.871, 9.505, 9.494], [1.107, 5.836, 4.301], [0.606, 7.197, 8.189]], "O": [[2.409, 4.092, 0.984], [6.526, 9.194, 3.019], [7.968, 5.762, 2.439], [10.063, 5.787, 0.628], [5.403, 0.645, 8.681], [2.881, 5.687, 3.163], [5.788, 1.18, 3.967], [2.789, 0.623, 9.226], [0.351, 2.69, 0.769], [6.803, 10.32, 5.964], [10.152, 7.923, 9.717], [8.618, 2.67, 8.053], [4.011, 10.172, 6.428], [0.162, 4.052, 3.185], [1.963, 7.018, 0.375], [5.247, 3.899, 2.033], [0.913, 1.307, 3.209], [5.206, 5.167, 7.574], [0.967, 9.388, 2.347], [9.824, 10.476, 7.606], [9.966, 7.676, 6.725], [10.629, 10.55, 10.355], [9.502, 9.464, 4.313], [1.697, 9.123, 7.996], [2.909, 2.685, 3.624], [1.746, 7.843, 5.249], [7.476, 5.921, 9.907], [6.181, 2.36, 6.822], [5.184, 5.042, 4.791], [6.049, 3.208, 9.535], [7.451, 3.559, 4.633], [3.768, 9.892, 2.981], [2.911, 1.271, 1.214], [2.42, 5.054, 5.868], [0.678, 1.894, 8.416], [4.524, 7.793, 5.184], [7.54, 8.608, 8.123], [3.111, 3.409, 8.786], [5.744, 1.302, 1.186], [7.857, 0.654, 9.787], [8.641, 8.277, 1.201], [10.531, 7.203, 3.247], [3.024, 2.332, 6.221], [8.875, 1.408, 5.37], [4.421, 5.621, 10.424], [5.076, 6.698, 2.213], [8.629, 1.161, 2.267], [4.565, 9.013, 0.091], [1.442, 10.453, 5.169], [0.261, 4.906, 8.723], [2.494, 6.44, 8.28], [8.419, 3.438, 0.381], [4.922, 7.736, 8.159], [10.18, 5.17, 5.56], [7.884, 5.389, 7.332], [7.734, 7.418, 5.205], [0.413, 2.567, 5.905]], "Zn": [[4.556, 2.084, 2.633], [1.176, 5.281, 10.55], [3.734, 3.783, 5.019], [6.551, 4.722, 3.286], [9.778, 0.575, 3.638], [3.891, 1.346, 7.582], [6.52, 3.117, 0.731], [9.532, 4.316, 1.747], [6.487, 4.296, 6.347], [6.666, 6.716, 8.346], [4.993, 8.604, 1.889], [6.931, 0.332, 2.386]]}}, "run_times": ["melt and quench on the learned potential PET-MAD-S 1.6 (with VASP's single points, to correct its pressure), 6 runs (99 to 101 atoms): 2,031 to 4,524 s each on 16 vCPUs (AMD EPYC, Intel Xeon).", "r²SCAN+rVV10 relaxation in VASP, 6 runs (99 to 101 atoms): 3,477 to 8,025 s each on 16 vCPUs (AMD EPYC, Intel Xeon).", "r²SCAN response to a field in VASP, 4 runs (101 atoms): 2,254 to 5,364 s each on 16 vCPUs (AMD EPYC, Intel Xeon).", "r²SCAN+rVV10 force constants in VASP, 4 runs (101 atoms): 1,094 to 2,614 s each on 16 vCPUs (AMD EPYC, Intel Xeon).", "r²SCAN+rVV10 elastic constants in VASP, 6 runs (99 to 101 atoms): 2,186 to 3,558 s each on 16 vCPUs (AMD EPYC, Intel Xeon).", "HSE06 levels in VASP, 4 runs (101 atoms): 133 to 561 s each on 16 vCPUs (AMD EPYC, Intel Xeon).", "r²SCAN optical spectrum in VASP, 4 runs (101 atoms): 1,899 to 1,999 s each on 16 vCPUs (AMD EPYC, Intel Xeon)."]}